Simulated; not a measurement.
{"formula": "AgBiCr4O14", "space_group": "I4", "property": "band gap under pressure", "method": {"name": "r²SCAN, from cells of slightly less and more volume with the shape and atoms relaxed, at 0 K", "program": "dft", "known_error": "In our tests of r²SCAN on nine mostly stiff crystals without moments, the gap's dE/d ln V was on average 1.0 eV from the measured one and its dE/dP 7 meV per GPa, though a soft crystal's error per GPa can be many times that."}, "notes": ["The slopes leave out spin–orbit coupling, which can change them.", "The remaining notes are on the crystal's structure and ground state.", "With spin–orbit coupling a gap in r²SCAN is usually too narrow, so it needn't be nearer the real one than the gap without."], "caution": "Some of these results are doubtful; see the notes after them.", "values": {"gap_slope_with_pressure_meV_per_GPa": null, "gap_slope_with_log_volume_eV": null, "least_direct_gap_slope_with_log_volume_eV": null, "hydrostatic_bulk_modulus_GPa": 56.7}, "structure": {"cell": {"a": 8.535, "c": 8.06}, "sites": [["Ag", "2a", 0, 0, -0.0071], ["Bi", "2a", 0, 0, 0.411], ["Cr", "8c", 0.1205, 0.3379, 0.7105], ["O", "4b", 0, 0.5, 0.1858], ["O", "8c", 0.0723, 0.246, 0.8743], ["O", "8c", 0.0994, 0.2255, 0.5492], ["O", "8c", 0.103, 0.8016, 0.223]], "relaxed_in": "r²SCAN", "starting_structure": "a measured one from the Crystallography Open Database"}, "ground_state": {"method": "r²SCAN", "program": "dft", "energy_above_hull_meV_per_atom": 0, "band_gap_eV": 2.04, "band_gap_with_spin_orbit_eV": 1.9, "magnetic_order": "none"}, "notes_on_the_results": {"notes": ["With 2% less and more volume (steps of 0.02 in ln V), and the shape and atoms relaxed, the pressure changes by +1.17 and −1.09 GPa, which is a bulk modulus of 56.7 GPa. Each 1% of volume changes a by 0.10% and c by 0.80%.", "The r²SCAN gap changes by −85 meV when squeezed and by +73 meV when stretched. Those make no single slope. The squeezed side alone gives a dE/d ln V of 4.26 eV and the stretched side 3.66, and neither counts as a result.", "The least direct gap changes by −80 meV when squeezed and by +71 meV when stretched. Those make no single slope. The squeezed side alone gives a dE/d ln V of 3.98 eV and the stretched side 3.55, and neither counts as a result.", "Its elastic constants didn't settle whether the structure is mechanically stable, and these results are for it with its symmetry kept.", "The remaining notes are on the crystal's structure and ground state.", "Without spin–orbit coupling, a wide gap in r²SCAN of an oxide of Bi is typically within about 10% of the measured edge of absorption."]}, "run_times": {"this_property": ["r²SCAN relaxation in a fixed cell, 5 runs (20 atoms, 5×5×5 k-mesh): from 23 s (3 steps) to 2.6 min (8 steps) on 16 vCPUs (AMD EPYC), summing to 5.5 min.", "r²SCAN single point with band energies, 3 runs (20 atoms, 32 k-points, bands at 16 k-points): 24 to 25 s each on 4 vCPUs (AMD EPYC), summing to 74 s.", "Together these used 94 vCPU-minutes."]}}